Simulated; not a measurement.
{"material": "amorphous SiO₂/largely crystalline HfO₂ with an oxide layer of 50% Nb and 50% Tl", "family": "dipole layers between amorphous silica and largely crystalline hafnia", "design": {"dopant": "Nb", "codopant": "Tl", "share": 50}, "added_cations_1e14_per_cm2": {"Nb": 3.63, "Tl": 3.63}, "method": "Learned potentials made this structure. NEP89 quenched the two films, and PET-MAD relaxed them, and then, with every mass set to 25 u, melted the middle of the stack at 5000 K, held it at 3200 K for 4.5 ps, cooled it to 1400 K in 9 ps and then to 100 K, and relaxed it. r²SCAN at 500 eV (PAW, Γ point, dipole correction) then relaxed it for up to 12 steps, towards 0.12 eV/Å. Atoms tagged 0 stayed where the potentials put them, and those tagged 2 moved as one body. The undoped stacks' and crystalline oxides' values were calculated beforehand in the DFT code, with the same PAW files. A threshold shift is the vacuum step of a blank, which is the same stack with a layer of HfO₂, less this stack's.", "check_against_measurements": "This method missed its check: for six elements, differences between mean shifts were 0.32 V off, where 0.25 was allowed and predicting no change gives 0.44. That supports a large change's direction, and not its size. The other quantities are unchecked. No measured shift was compared for Nb. No measured shift was compared for Tl.", "limits": "There is no silicon channel, gate metal or fixed charge, and the layer was put at the interface by hand. The potentials have no explicit long-range electrostatics. PET-MAD's energies favour large dipoles more than r²SCAN's do, so it probably exaggerates differences between layers. The slab's free faces can set its gap. The melt's height is fixed by an assumed volume for each oxide, which the added thickness mostly repeats.", "note": "This is one small glass. Its step scatters from glass to glass by 0.6 to 1.2 V, depending on the layer, so only the mean of many is a prediction. A state's shares are as the DFT code divides it among the atoms, and another division would give other shares.", "zero_of_the_shifts": "The blank only adds HfO₂ to HfO₂, which should shift nothing, yet its vacuum step lies 0.26 ± 0.05 V from that of the stack with no layer, for an unknown cause. So the zero of these shifts is unsure by about that much, and those from the blank were mostly more negative than the measured ones.", "threshold_shift_of_all_cells_V": {"mean": -0.577, "standard_error": 0.077, "cells": 125, "mean_from_the_stack_with_no_layer": -0.313}, "r2SCAN": {"vacuum_step_hafnia_less_silica_eV": -1.448, "slab_gap_eV": 2.882, "highest_filled_state_shares": {"Si": 0.04, "O": 0.67, "Hf": 0.0, "Nb": 0.0, "Tl": 0.29}, "lowest_empty_state_shares": {"Si": 0.01, "O": 0.31, "Hf": 0.03, "Nb": 0.65, "Tl": 0.0}, "threshold_shift_V": -0.061, "largest_force_left_eV_per_angstrom": 0.095, "dopants": {"Nb": {"effective_coordination_number": 4.55, "oxygen_bond_angstrom": 1.92, "share_of_its_oxygens_on_Si": 0.18, "share_of_its_oxygens_on_Hf": 0.59}, "Tl": {"effective_coordination_number": 2.29, "oxygen_bond_angstrom": 2.489, "share_of_its_oxygens_on_Si": 0.62, "share_of_its_oxygens_on_Hf": 0.12}}, "Si_O_Si_bridges": 45, "oxygens_on_one_Si": 6, "O_O_bonds": 0}, "structure_from_the_learned_potentials": {"cell_angstrom": [10.5, 10.5, 30.0], "elements": "Si O O O O O O Si O Si O O Si O Si Si O O O O O O O Si O Si Si Si O Si O O Si O Si O O O Si Si O O O O O O Si Si O O O O O O Si Si O O O O O Si Si O O O O Si O Si O Si O Hf Hf O Hf Hf Hf O O Hf Hf O O Hf Hf O Hf O O O O O O O Hf O Hf Hf O O O Hf O O O O O O Hf O O Hf O O O Hf O O O Hf O O O Hf O Hf O O O O O O O Hf Hf O Hf Hf O O O O O Nb O O Nb O O Tl O O Nb Tl O Nb Tl O O O O Tl", "tags": "00010101010100010110011010101001110000010110100111100011001011001011111012222121222122121121212221111221221122111111122222211221112121211221211111111111111111111111", "positions_angstrom": [[4.192, 7.309, 6.465], [10.113, 2.678, 7.141], [5.676, 0.878, 5.343], [4.535, 4.526, 12.208], [7.445, 2.252, 6.848], [2.195, 8.219, 14.388], [2.158, 2.069, 6.619], [2.418, 6.694, 13.79], [2.629, 6.923, 6.237], [0.088, 2.388, 12.181], [1.363, 6.406, 8.565], [2.323, 5.458, 10.779], [7.486, 5.762, 8.799], [6.693, 7.176, 8.686], [5.198, 10.013, 6.162], [8.593, 0.253, 9.927], [8.448, 8.192, 6.598], [7.697, 5.35, 10.354], [8.877, 7.629, 11.132], [10.499, 6.681, 6.198], [5.989, 3.708, 5.475], [3.96, 2.161, 13.387], [0.925, 7.882, 10.757], [3.377, 1.341, 7.415], [10.03, 9.144, 12.894], [1.363, 6.176, 6.938], [7.637, 1.626, 12.139], [5.959, 2.256, 6.225], [4.133, 9.394, 17.401], [1.162, 3.162, 7.301], [6.44, 9.789, 7.183], [10.296, 5.499, 10.498], [1.126, 6.338, 10.144], [9.958, 10.169, 10.626], [8.837, 1.728, 7.446], [5.156, 6.067, 6.105], [8.263, 9.516, 9.001], [6.666, 4.734, 7.845], [5.213, 7.354, 9.303], [10.345, 5.155, 13.529], [4.788, 8.552, 5.559], [6.257, 2.478, 12.187], [4.764, 5.985, 10.104], [4.737, 2.256, 7.325], [7.426, 0.493, 11.007], [1.644, 3.34, 8.856], [6.424, 5.077, 6.251], [9.626, 0.043, 13.674], [3.743, 2.613, 10.736], [0.197, 1.18, 13.256], [0.464, 3.766, 12.927], [8.926, 6.031, 8.116], [8.643, 1.626, 9.053], [3.774, 10.405, 6.831], [4.607, 2.883, 12.144], [8.928, 5.997, 11.188], [4.245, 7.67, 8.062], [7.83, 5.786, 5.75], [5.16, 8.52, 10.373], [1.404, 4.589, 6.614], [2.697, 4.14, 19.114], [10.106, 8.691, 11.325], [8.938, 6.659, 6.605], [8.978, 0.225, 6.833], [8.993, 2.482, 11.76], [2.813, 1.052, 8.912], [0.916, 6.32, 13.178], [2.353, 2.297, 9.928], [1.147, 2.058, 10.997], [3.804, 5.718, 11.373], [8.94, 5.498, 12.73], [8.029, 9.513, 7.391], [7.903, 6.914, 20.381], [9.592, 1.57, 24.231], [4.344, 9.403, 23.13], [0.846, 7.964, 24.654], [6.093, 1.568, 24.231], [0.747, 3.175, 19.207], [9.592, 6.819, 24.229], [4.469, 9.663, 21.008], [2.594, 8.287, 22.837], [7.842, 9.406, 23.133], [2.594, 6.816, 24.227], [1.228, 9.236, 17.416], [0.84, 5.524, 24.596], [0.843, 4.153, 23.128], [9.678, 5.837, 20.531], [7.838, 5.526, 24.603], [2.382, 0.699, 20.622], [0.784, 9.706, 20.981], [7.844, 2.718, 24.657], [10.019, 5.011, 15.082], [6.094, 3.039, 22.841], [2.621, 9.728, 19.294], [7.844, 7.968, 24.657], [4.342, 7.965, 24.656], [7.842, 4.156, 23.131], [6.259, 1.968, 18.999], [7.81, 8.477, 19.114], [6.105, 0.522, 20.53], [7.824, 9.686, 20.981], [2.593, 3.036, 22.836], [4.341, 2.715, 24.655], [4.314, 8.461, 19.321], [7.838, 0.277, 24.605], [9.581, 0.317, 22.646], [7.775, 7.567, 17.263], [4.346, 6.933, 20.833], [0.846, 2.715, 24.655], [2.589, 0.312, 22.645], [2.641, 5.741, 20.479], [0.729, 4.321, 17.359], [4.482, 4.379, 20.909], [4.455, 3.041, 18.983], [7.86, 1.7, 20.909], [4.033, 1.84, 17.378], [2.243, 0.128, 15.656], [0.844, 9.403, 23.129], [9.592, 8.291, 22.842], [6.088, 0.316, 22.645], [0.84, 0.274, 24.598], [4.343, 4.154, 23.128], [2.59, 5.562, 22.644], [0.725, 1.806, 20.876], [2.633, 7.187, 19.001], [6.093, 6.816, 24.23], [6.087, 5.565, 22.643], [6.001, 5.766, 20.547], [1.853, 1.502, 18.662], [0.861, 6.964, 20.828], [4.344, 0.274, 24.601], [10.118, 6.837, 18.604], [6.094, 8.29, 22.842], [4.18, 1.668, 20.412], [9.581, 5.566, 22.644], [7.881, 3.086, 19.452], [9.552, 0.518, 20.524], [9.593, 3.041, 22.842], [2.593, 1.567, 24.228], [0.912, 8.382, 19.316], [4.343, 5.523, 24.6], [9.552, 9.484, 19.09], [7.733, 4.427, 20.998], [9.489, 4.424, 19.125], [0.134, 7.297, 16.05], [6.686, 6.027, 17.318], [5.675, 5.964, 15.896], [8.126, 0.713, 13.455], [0.899, 8.923, 15.614], [2.953, 5.618, 14.781], [5.818, 7.049, 18.826], [5.115, 0.726, 14.909], [6.114, 4.521, 18.767], [9.497, 1.925, 18.958], [2.883, 0.252, 17.378], [6.134, 6.592, 13.544], [0.849, 4.444, 20.91], [10.003, 5.584, 16.973], [3.556, 9.684, 11.413], [9.908, 10.065, 15.189], [3.502, 6.898, 12.495], [6.169, 9.626, 19.055], [8.198, 4.881, 16.978], [2.405, 3.356, 15.209]]}, "structure_after_r2SCAN": {"cell_angstrom": [10.5, 10.5, 30.0], "elements": "Si O O O O O O Si O Si O O Si O Si Si O O O O O O O Si O Si Si Si O Si O O Si O Si O O O Si Si O O O O O O Si Si O O O O O O Si Si O O O O O Si Si O O O O Si O Si O Si O Hf Hf O Hf Hf Hf O O Hf Hf O O Hf Hf O Hf O O O O O O O Hf O Hf Hf O O O Hf O O O O O O Hf O O Hf O O O Hf O O O Hf O O O Hf O Hf O O O O O O O Hf Hf O Hf Hf O O O O O Nb O O Nb O O Tl O O Nb Tl O Nb Tl O O O O Tl", "tags": "00010101010100010110011010101001110000010110100111100011001011001011111012222121222122121121212221111221221122111111122222211221112121211221211111111111111111111111", "positions_angstrom": [[4.192, 7.309, 6.465], [10.113, 2.678, 7.141], [5.676, 0.878, 5.343], [4.536, 4.509, 12.201], [7.445, 2.252, 6.848], [2.291, 8.302, 14.392], [2.158, 2.069, 6.619], [2.539, 6.783, 13.786], [2.629, 6.923, 6.237], [0.142, 2.378, 12.242], [1.363, 6.406, 8.565], [2.349, 5.432, 10.768], [7.486, 5.762, 8.799], [6.693, 7.176, 8.686], [5.198, 10.013, 6.162], [8.629, 0.246, 9.929], [8.448, 8.192, 6.598], [7.726, 5.348, 10.36], [8.906, 7.604, 11.127], [10.499, 6.681, 6.198], [5.989, 3.708, 5.475], [3.942, 2.144, 13.354], [0.95, 7.843, 10.785], [3.377, 1.341, 7.415], [10.035, 9.125, 12.885], [1.363, 6.176, 6.938], [7.693, 1.595, 12.209], [5.959, 2.256, 6.225], [4.378, 9.303, 17.612], [1.162, 3.162, 7.301], [6.44, 9.789, 7.183], [10.319, 5.464, 10.521], [1.138, 6.306, 10.147], [10.01, 10.138, 10.585], [8.837, 1.728, 7.446], [5.156, 6.067, 6.105], [8.263, 9.516, 9.001], [6.666, 4.734, 7.845], [5.213, 7.354, 9.303], [10.427, 5.14, 13.611], [4.788, 8.552, 5.559], [6.285, 2.428, 12.209], [4.784, 5.986, 10.095], [4.737, 2.256, 7.325], [7.513, 0.469, 11.062], [1.644, 3.34, 8.856], [6.424, 5.077, 6.251], [9.709, 0.002, 13.717], [3.78, 2.605, 10.709], [0.28, 1.134, 13.274], [0.523, 3.736, 13.027], [8.926, 6.031, 8.116], [8.643, 1.626, 9.053], [3.774, 10.405, 6.831], [4.637, 2.86, 12.129], [8.954, 5.974, 11.223], [4.245, 7.67, 8.062], [7.83, 5.786, 5.75], [5.14, 8.549, 10.337], [1.404, 4.589, 6.614], [2.94, 4.04, 19.356], [10.122, 8.673, 11.321], [8.938, 6.659, 6.605], [8.978, 0.225, 6.833], [9.042, 2.474, 11.837], [2.813, 1.052, 8.912], [1.055, 6.266, 13.308], [2.365, 2.308, 9.931], [1.18, 2.088, 11.026], [3.827, 5.715, 11.36], [9.049, 5.512, 12.782], [8.029, 9.513, 7.391], [8.182, 6.808, 20.595], [9.852, 1.487, 24.484], [4.604, 9.32, 23.383], [1.106, 7.881, 24.907], [6.353, 1.485, 24.484], [1.01, 3.073, 19.47], [9.852, 6.736, 24.483], [4.704, 9.575, 21.252], [2.854, 8.204, 23.09], [8.102, 9.323, 23.386], [2.854, 6.733, 24.48], [1.442, 9.188, 17.587], [1.1, 5.441, 24.85], [1.103, 4.07, 23.381], [9.957, 5.742, 20.782], [8.098, 5.443, 24.856], [2.631, 0.584, 20.862], [1.054, 9.61, 21.207], [8.104, 2.635, 24.91], [10.143, 5.012, 15.185], [6.354, 2.956, 23.095], [2.882, 9.626, 19.497], [8.104, 7.885, 24.911], [4.602, 7.882, 24.909], [8.102, 4.073, 23.384], [6.509, 1.867, 19.29], [8.05, 8.37, 19.332], [6.359, 0.418, 20.786], [8.074, 9.582, 21.223], [2.853, 2.953, 23.089], [4.601, 2.632, 24.909], [4.567, 8.362, 19.566], [8.098, 0.194, 24.859], [9.841, 0.234, 22.899], [7.99, 7.439, 17.487], [4.597, 6.85, 21.087], [1.106, 2.632, 24.908], [2.849, 0.229, 22.898], [2.899, 5.651, 20.721], [0.934, 4.281, 17.537], [4.73, 4.296, 21.158], [4.713, 2.935, 19.253], [8.126, 1.594, 21.183], [4.26, 1.75, 17.661], [2.472, 0.09, 15.847], [1.104, 9.32, 23.382], [9.852, 8.208, 23.095], [6.348, 0.233, 22.899], [1.1, 0.191, 24.852], [4.603, 4.071, 23.382], [2.85, 5.479, 22.897], [0.99, 1.726, 21.128], [2.902, 7.082, 19.221], [6.353, 6.734, 24.483], [6.347, 5.482, 22.897], [6.263, 5.673, 20.82], [2.079, 1.375, 18.91], [1.116, 6.89, 21.036], [4.604, 0.191, 24.854], [10.402, 6.71, 18.779], [6.354, 8.206, 23.095], [4.421, 1.573, 20.674], [9.841, 5.483, 22.898], [8.151, 2.97, 19.738], [9.812, 0.406, 20.767], [9.853, 2.958, 23.095], [2.853, 1.484, 24.482], [1.172, 8.284, 19.497], [4.603, 5.44, 24.853], [9.8, 9.358, 19.338], [7.967, 4.331, 21.27], [9.782, 4.261, 19.483], [0.382, 7.286, 16.173], [6.94, 5.86, 17.625], [5.832, 5.609, 16.303], [8.209, 0.687, 13.522], [1.078, 8.942, 15.762], [3.328, 5.832, 14.762], [6.082, 6.946, 19.099], [4.559, 0.034, 14.269], [6.403, 4.411, 19.063], [9.749, 1.788, 19.214], [3.147, 0.168, 17.6], [5.789, 6.473, 14.014], [1.147, 4.364, 21.18], [10.249, 5.548, 17.091], [3.424, 9.658, 11.165], [10.077, 10.023, 15.231], [3.507, 6.946, 12.417], [6.413, 9.527, 19.307], [8.502, 4.771, 17.298], [2.832, 3.484, 15.338]]}, "run_times": ["melt and quench of 2 cells with the learned potential PET-MAD, 64 runs (164 atoms): 2,164 to 11,485 s each on 4 vCPUs (AMD EPYC, Intel Xeon).", "r²SCAN relaxation, 126 runs (164 atoms): 118 to 1,470 s each on 16 vCPUs (AMD EPYC, Intel Xeon).", "HSE06 single point, 4 runs (164 atoms): 446 to 1,003 s each on 16 vCPUs (AMD EPYC, Intel Xeon)."]}